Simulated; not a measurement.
{"material": "amorphous SiO₂/largely crystalline HfO₂ with an oxide layer of 75% Ce and 25% Lu", "family": "dipole layers between amorphous silica and largely crystalline hafnia", "design": {"dopant": "Lu", "codopant": "Ce", "share": 75}, "added_cations_1e14_per_cm2": {"Ce": 5.44, "Lu": 1.81}, "method": "Learned potentials made this structure. NEP89 quenched the two films, and PET-MAD relaxed them, and then, with every mass set to 25 u, melted the middle of the stack at 5000 K, held it at 3200 K for 4.5 ps, cooled it to 1400 K in 9 ps and then to 100 K, and relaxed it. r²SCAN at 500 eV (PAW, Γ point, dipole correction) then relaxed it for up to 12 steps, towards 0.12 eV/Å. Atoms tagged 0 stayed where the potentials put them, and those tagged 2 moved as one body. The undoped stacks' and crystalline oxides' values were calculated beforehand in the DFT code, with the same PAW files. A threshold shift is the vacuum step of a blank, which is the same stack with a layer of HfO₂, less this stack's.", "check_against_measurements": "This method missed its check: for six elements, differences between mean shifts were 0.32 V off, where 0.25 was allowed and predicting no change gives 0.44. That supports a large change's direction, and not its size. The other quantities are unchecked. No measured shift was compared for Ce. No measured shift was compared for Lu.", "limits": "There is no silicon channel, gate metal or fixed charge, and the layer was put at the interface by hand. The potentials have no explicit long-range electrostatics. PET-MAD's energies favour large dipoles more than r²SCAN's do, so it probably exaggerates differences between layers. The slab's free faces can set its gap. The melt's height is fixed by an assumed volume for each oxide, which the added thickness mostly repeats.", "note": "This is one small glass. Its step scatters from glass to glass by 0.6 to 1.2 V, depending on the layer, so only the mean of many is a prediction. A state's shares are as the DFT code divides it among the atoms, and another division would give other shares.", "zero_of_the_shifts": "The blank only adds HfO₂ to HfO₂, which should shift nothing, yet its vacuum step lies 0.26 ± 0.05 V from that of the stack with no layer, for an unknown cause. So the zero of these shifts is unsure by about that much, and those from the blank were mostly more negative than the measured ones.", "threshold_shift_of_all_cells_V": {"mean": -0.427, "standard_error": 0.062, "cells": 127, "mean_from_the_stack_with_no_layer": -0.159}, "r2SCAN": {"vacuum_step_hafnia_less_silica_eV": -0.733, "slab_gap_eV": 0.594, "highest_filled_state_shares": {"Si": 0.0, "O": 0.95, "Hf": 0.05, "Ce": 0.0, "Lu": 0.0}, "lowest_empty_state_shares": {"Si": 0.0, "O": 0.04, "Hf": 0.0, "Ce": 0.96, "Lu": 0.0}, "threshold_shift_V": -1.062, "largest_force_left_eV_per_angstrom": 0.647, "dopants": {"Ce": {"effective_coordination_number": 4.91, "oxygen_bond_angstrom": 2.221, "share_of_its_oxygens_on_Si": 0.26, "share_of_its_oxygens_on_Hf": 0.74}, "Lu": {"effective_coordination_number": 4.48, "oxygen_bond_angstrom": 2.17, "share_of_its_oxygens_on_Si": 0.5, "share_of_its_oxygens_on_Hf": 0.5}}, "Si_O_Si_bridges": 42, "oxygens_on_one_Si": 12, "O_O_bonds": 0}, "structure_from_the_learned_potentials": {"cell_angstrom": [10.5, 10.5, 29.0], "elements": "Si O O Si O O Si O O O O O O O O O O O Si Si O Si O O O O Si Si O O Si O O Si Si O Si O Si Si O O O O Si Si O O O O O O O Si Si O O O Si Si Si O O Si O O O Si O O O Si O O O O Hf O O O O Hf O O O O Hf O O O O O O Hf O Hf O O Hf O O O O Hf Hf Hf Hf Hf O Hf Hf Hf Hf O Hf Hf Hf O Hf O O O O Hf O Hf O O O O O O O O O O Hf O O Hf O Hf O O Ce O O Lu Ce O Lu O O O O O O Ce Ce O O O O Ce O O Ce", "tags": "00100110100011011001000010011011101100100111100001101101110010010111010111121121111211222212122221221222112121112122112211122111221212221122211211111111111111111111111", "positions_angstrom": [[9.808, 4.388, 5.853], [6.827, 3.411, 7.647], [10.327, 5.773, 9.782], [0.954, 9.727, 6.3], [6.502, 7.398, 5.304], [3.177, 8.44, 8.91], [2.964, 4.524, 9.029], [2.878, 5.903, 8.209], [8.887, 9.965, 11.749], [0.759, 0.532, 5.314], [5.803, 4.938, 5.856], [9.678, 7.114, 7.308], [7.713, 2.428, 14.675], [4.473, 10.476, 10.976], [9.866, 4.404, 7.468], [4.988, 6.779, 9.695], [9.222, 0.581, 15.714], [4.779, 7.23, 7.141], [6.358, 0.833, 6.288], [10.051, 10.355, 10.673], [8.28, 4.0, 5.458], [10.03, 7.358, 5.745], [0.396, 3.266, 5.36], [7.738, 0.859, 7.187], [6.295, 4.274, 10.099], [0.888, 8.255, 5.619], [6.811, 3.658, 6.05], [9.259, 6.587, 10.74], [0.619, 9.261, 10.338], [4.859, 0.7, 7.004], [10.478, 4.355, 8.974], [5.638, 5.931, 12.093], [6.783, 3.749, 12.666], [3.263, 0.778, 7.439], [5.807, 3.349, 8.914], [3.108, 4.78, 10.626], [3.914, 7.117, 8.484], [10.159, 9.804, 7.322], [7.67, 2.465, 13.084], [6.037, 6.415, 6.499], [4.265, 3.652, 8.466], [1.146, 3.538, 11.907], [5.628, 1.839, 9.615], [1.519, 3.839, 8.8], [6.732, 4.876, 11.534], [0.844, 1.93, 6.165], [7.196, 6.24, 7.658], [6.655, 10.052, 5.307], [10.175, 5.834, 5.178], [6.627, 0.595, 16.257], [9.775, 3.279, 9.976], [2.39, 1.992, 6.728], [9.743, 7.382, 12.029], [4.16, 1.377, 10.259], [7.415, 8.677, 5.701], [0.486, 0.535, 17.856], [3.466, 2.366, 11.296], [3.147, 0.969, 9.044], [9.21, 0.554, 7.834], [8.287, 7.394, 8.076], [2.766, 3.75, 11.855], [6.299, 2.237, 5.444], [8.869, 8.301, 5.057], [5.039, 7.217, 11.282], [10.222, 1.77, 7.365], [8.173, 5.516, 11.278], [6.927, 1.17, 12.422], [7.94, 1.538, 16.029], [7.6, 8.695, 7.344], [8.985, 0.326, 9.428], [2.43, 9.941, 6.968], [10.359, 2.707, 11.398], [7.755, 5.378, 18.18], [8.004, 10.404, 18.362], [8.16, 2.699, 17.227], [6.272, 9.008, 23.932], [7.982, 6.739, 19.785], [8.249, 7.89, 17.889], [2.774, 9.011, 23.934], [1.702, 1.742, 15.273], [5.06, 3.156, 15.912], [0.698, 0.101, 15.763], [6.328, 5.473, 20.369], [4.518, 6.606, 21.929], [9.738, 0.159, 20.247], [2.757, 4.18, 16.356], [4.516, 2.608, 23.505], [9.77, 6.57, 23.89], [1.02, 9.33, 22.12], [2.77, 3.756, 23.943], [9.812, 5.386, 20.032], [6.268, 1.315, 23.876], [9.368, 2.674, 19.752], [2.77, 10.445, 22.4], [1.012, 1.36, 21.92], [6.272, 10.446, 22.403], [4.516, 1.355, 21.92], [6.223, 8.378, 11.473], [9.771, 10.45, 22.406], [9.772, 9.013, 23.938], [9.487, 6.96, 14.903], [4.521, 9.328, 22.114], [8.02, 1.359, 21.924], [4.522, 7.862, 23.51], [2.673, 4.536, 18.364], [0.742, 6.769, 16.132], [1.018, 2.608, 23.51], [7.978, 6.556, 16.308], [6.265, 3.756, 23.933], [1.146, 7.016, 19.916], [7.856, 1.337, 19.767], [9.771, 9.305, 18.544], [8.023, 7.862, 23.511], [6.438, 7.993, 19.734], [6.268, 5.196, 22.409], [2.769, 5.197, 22.416], [4.872, 6.783, 19.688], [3.389, 2.616, 18.642], [1.021, 7.864, 23.515], [9.768, 1.317, 23.881], [2.572, 5.31, 20.269], [0.878, 3.52, 18.382], [9.847, 5.413, 16.756], [9.77, 5.2, 22.417], [8.024, 6.608, 21.928], [9.488, 4.163, 18.376], [0.365, 9.484, 14.085], [1.168, 8.91, 19.2], [8.021, 4.082, 22.123], [8.024, 9.331, 22.118], [6.237, 0.224, 20.379], [2.77, 6.569, 23.886], [4.877, 8.093, 17.737], [2.766, 1.314, 23.871], [1.019, 4.083, 22.128], [6.273, 6.566, 23.881], [4.642, 1.35, 19.746], [7.217, 8.366, 15.656], [4.516, 4.079, 22.118], [8.018, 2.61, 23.51], [9.768, 3.759, 23.942], [6.539, 9.341, 17.335], [1.548, 6.355, 18.003], [1.016, 6.611, 21.932], [3.517, 1.834, 16.248], [2.488, 6.61, 15.213], [3.38, 4.185, 13.259], [2.664, 9.165, 10.702], [0.925, 1.619, 19.621], [4.729, 0.228, 18.077], [6.18, 4.003, 17.588], [0.311, 8.628, 16.755], [6.266, 2.568, 19.28], [3.626, 7.715, 11.809], [9.171, 2.662, 12.481], [0.357, 1.189, 11.129], [2.833, 0.361, 20.183], [6.811, 10.27, 10.889], [9.084, 8.666, 13.69], [6.334, 5.536, 15.87], [4.56, 5.335, 18.239], [9.684, 7.885, 20.008], [3.145, 7.796, 19.92], [4.088, 5.213, 15.044], [8.48, 7.594, 9.653], [2.707, 10.161, 16.28], [3.052, 9.18, 18.167]]}, "structure_after_r2SCAN": {"cell_angstrom": [10.5, 10.5, 29.0], "elements": "Si O O Si O O Si O O O O O O O O O O O Si Si O Si O O O O Si Si O O Si O O Si Si O Si O Si Si O O O O Si Si O O O O O O O Si Si O O O Si Si Si O O Si O O O Si O O O Si O O O O Hf O O O O Hf O O O O Hf O O O O O O Hf O Hf O O Hf O O O O Hf Hf Hf Hf Hf O Hf Hf Hf Hf O Hf Hf Hf O Hf O O O O Hf O Hf O O O O O O O O O O Hf O O Hf O Hf O O Ce O O Lu Ce O Lu O O O O O O Ce Ce O O O O Ce O O Ce", "tags": "00100110100011011001000010011011101100100111100001101101110010010111010111121121111211222212122221221222112121112122112211122111221212221122211211111111111111111111111", "positions_angstrom": [[9.808, 4.388, 5.853], [6.827, 3.411, 7.647], [10.406, 5.666, 9.677], [0.954, 9.727, 6.3], [6.502, 7.398, 5.304], [3.233, 8.416, 9.082], [2.981, 4.518, 8.999], [2.878, 5.903, 8.209], [8.941, 9.791, 11.71], [0.759, 0.532, 5.314], [5.803, 4.938, 5.856], [9.678, 7.114, 7.308], [8.281, 2.147, 14.51], [4.501, 10.394, 10.981], [9.866, 4.404, 7.468], [5.006, 6.643, 9.658], [9.925, 0.034, 14.873], [4.779, 7.23, 7.141], [6.358, 0.833, 6.288], [10.077, 10.264, 10.622], [8.28, 4.0, 5.458], [10.03, 7.358, 5.745], [0.396, 3.266, 5.36], [7.738, 0.859, 7.187], [6.369, 4.141, 10.141], [0.888, 8.255, 5.619], [6.811, 3.658, 6.05], [9.363, 6.468, 10.616], [0.636, 9.224, 10.131], [4.859, 0.7, 7.004], [10.559, 4.256, 8.898], [5.768, 5.856, 12.083], [6.895, 3.705, 12.745], [3.263, 0.778, 7.439], [5.805, 3.298, 8.909], [3.108, 4.751, 10.591], [3.914, 7.117, 8.484], [10.159, 9.804, 7.322], [7.828, 2.384, 12.996], [6.037, 6.415, 6.499], [4.265, 3.652, 8.466], [1.262, 3.427, 11.896], [5.649, 1.762, 9.565], [1.591, 3.774, 8.693], [6.854, 4.784, 11.532], [0.844, 1.93, 6.165], [7.196, 6.24, 7.658], [6.655, 10.052, 5.307], [10.175, 5.834, 5.178], [7.396, -0.093, 15.579], [9.93, 3.141, 9.879], [2.39, 1.992, 6.728], [10.116, 7.243, 11.766], [4.197, 1.289, 10.238], [7.415, 8.677, 5.701], [1.075, -0.087, 17.029], [3.591, 2.319, 11.288], [3.156, 0.973, 9.039], [9.21, 0.554, 7.834], [8.287, 7.394, 8.076], [2.878, 3.701, 11.819], [6.299, 2.237, 5.444], [8.869, 8.301, 5.057], [5.069, 7.087, 11.229], [10.222, 1.77, 7.365], [8.286, 5.451, 11.281], [6.946, 1.143, 12.389], [8.676, 0.9, 15.512], [7.6, 8.695, 7.344], [8.983, 0.31, 9.432], [2.43, 9.941, 6.968], [10.496, 2.615, 11.312], [8.668, 4.626, 17.496], [8.851, 9.666, 17.609], [8.994, 1.801, 16.888], [7.124, 8.243, 23.191], [8.871, 6.01, 19.08], [9.097, 7.142, 17.191], [3.626, 8.246, 23.193], [2.379, 1.418, 14.593], [5.828, 2.722, 15.418], [1.514, -0.274, 14.997], [7.147, 4.66, 19.555], [5.371, 5.841, 21.188], [10.574, -0.628, 19.501], [3.463, 3.77, 15.743], [5.369, 1.843, 22.765], [10.622, 5.804, 23.15], [1.873, 8.565, 21.379], [3.622, 2.991, 23.202], [10.561, 4.608, 19.41], [7.12, 0.55, 23.135], [10.288, 1.913, 19.177], [3.623, 9.68, 21.659], [1.865, 0.595, 21.18], [7.125, 9.681, 21.662], [5.368, 0.59, 21.179], [6.215, 8.289, 11.376], [10.624, 9.685, 21.665], [10.624, 8.248, 23.197], [10.385, 6.301, 14.275], [5.374, 8.563, 21.374], [8.873, 0.594, 21.183], [5.374, 7.097, 22.769], [3.451, 3.831, 17.754], [1.583, 6.063, 15.489], [1.87, 1.843, 22.77], [8.923, 5.797, 15.664], [7.117, 2.992, 23.192], [2.102, 6.498, 19.248], [8.721, 0.637, 19.006], [10.621, 8.587, 17.76], [8.875, 7.097, 22.77], [7.288, 7.229, 19.038], [7.121, 4.431, 21.668], [3.621, 4.432, 21.675], [5.702, 6.077, 19.034], [4.334, 1.92, 17.85], [1.873, 7.099, 22.774], [10.621, 0.552, 23.14], [3.494, 4.701, 19.58], [1.763, 2.727, 17.76], [10.715, 4.635, 16.09], [10.623, 4.434, 21.676], [8.876, 5.843, 21.187], [10.388, 3.4, 17.805], [1.266, 9.228, 13.234], [2.083, 8.33, 18.297], [8.873, 3.317, 21.382], [8.877, 8.566, 21.377], [7.12, -0.554, 19.617], [3.623, 5.804, 23.146], [5.828, 7.238, 16.843], [3.619, 0.55, 23.13], [1.872, 3.318, 21.387], [7.126, 5.801, 23.14], [5.467, 0.458, 18.986], [8.158, 7.733, 14.96], [5.368, 3.314, 21.377], [8.871, 1.845, 22.769], [10.62, 2.994, 23.202], [7.36, 8.638, 16.671], [2.232, 5.644, 17.433], [1.869, 5.846, 21.192], [4.284, 1.419, 15.494], [3.546, 6.56, 15.238], [3.585, 4.216, 13.143], [2.591, 9.057, 10.95], [1.794, 0.725, 18.896], [5.558, -0.714, 17.345], [6.953, 3.371, 17.246], [1.041, 7.972, 15.899], [7.04, 1.797, 18.682], [3.685, 7.534, 11.853], [9.21, 2.7, 12.25], [0.41, 1.062, 11.149], [3.647, -0.338, 19.481], [6.874, 10.163, 10.922], [9.814, 8.344, 13.539], [7.179, 4.984, 15.284], [5.314, 4.715, 17.502], [10.609, 7.162, 19.238], [4.056, 7.198, 19.065], [4.995, 4.949, 14.753], [8.498, 7.515, 9.653], [3.461, 9.788, 15.518], [3.907, 8.174, 16.958]]}, "run_times": ["melt and quench of 2 cells with the learned potential PET-MAD, 64 runs (167 atoms): 2,022 to 11,481 s each on 4 vCPUs (AMD EPYC, Intel Xeon).", "r²SCAN relaxation, 128 runs (167 atoms): 419 to 11,751 s each on 16 vCPUs (AMD EPYC, Intel Xeon).", "HSE06 single point, 4 runs (167 atoms): 603 to 1,278 s each on 16 vCPUs (AMD EPYC, Intel Xeon)."]}